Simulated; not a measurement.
{"formula": "CsYbCoS3", "space_group": "Cmcm", "property": "altermagnetism and spin splitting", "method": {"name": "r²SCAN+rVV10", "program": "dft", "known_error": "Its classing of a given order agreed with a second analysis for all 137 antiferromagnets in our tests, so it is as sure as the calculated order and structure."}, "notes": ["The values leave out spin–orbit coupling.", "The remaining notes are on the crystal's structure and ground state.", "r²SCAN binds trivalent Yb too weakly, by about 0.6 eV for each Yb atom beyond its usual error, and divalent YbCl₂ by 0.4, in our tests against measurement. It also puts Yb's filled 4f levels too high, which narrows the gap of a compound of divalent Yb or closes it.", "r²SCAN+rVV10 can give a metal moments that are too large, or that the real one lacks, and can choose the wrong order."], "caution": "The crystal's structure or ground state is in some doubt; see the notes after the results.", "values": {"is_altermagnet": false, "largest_spin_moment_within_a_sphere_μB": 2.27, "best_other_order_less_best_altermagnet_meV_per_magnetic_atom": -13}, "structure": {"cell": {"a": 3.918, "b": 15.216, "c": 10.36}, "sites": [["Cs", "4c", 0, 0.263, 0.25], ["Yb", "4a", 0, 0, 0], ["Co", "4c", 0, 0.5372, 0.25], ["S", "4c", 0, 0.9527, 0.25], ["S", "8f", 0, 0.386, 0.5639]], "relaxed_in": "r²SCAN+rVV10", "starting_structure": "a calculated one from the Materials Project"}, "ground_state": {"method": "r²SCAN+rVV10", "program": "dft", "energy_above_hull_meV_per_atom": 0, "magnetic_order": "antiferromagnetic"}, "notes_on_the_results": {"notes": ["In the calculated order, Co spins are opposed in all of the Co–Co pairs at 3.92 Å and in none at 5.30 Å. In the calculated order, Yb spins are opposed in all of the Yb–Yb pairs at 3.92 Å and in all at 5.18 Å. The real crystal's pattern can be another.", "It isn't an altermagnet, since a translation takes one spin's atoms to the other's, which makes the two spins' bands the same at every k-point. Of the orders that were searched, the best altermagnet lies 13 meV per Yb or Co atom higher. That compares the best order of each sort on the structure and k-points of the search's rougher runs, and so leaves out what each gains by relaxing.", "The remaining notes are on the crystal's structure and ground state.", "With an open 4f shell on Yb, the crystal may really have a gap: in our tests r²SCAN left none in NaYbS₂, to which HSE06 gave 2.2 eV."]}}